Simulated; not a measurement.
{"formula": "Y2ScAgN", "space_group": "P4/mmm", "property": "Bader charges", "method": {"name": "r²SCAN, with Bader's analysis of the density", "program": "our DFT code", "known_error": "In our tests on over 100 crystals, our DFT code's and VASP's mean charges of an element differed by 0.01 e in the median, and by about 0.3 e at most, in perchlorates, where our DFT code's match a calculation with all the electrons."}, "notes": ["A Bader charge is not an oxidation state: in a salt it's usually smaller, and in an alloy it also counts how the atoms share the space.", "Our own script averages the atoms' charges, and gives any maximum of the density on a bond between two like atoms of a non-metal or metalloid to those atoms.", "Electrons between the atoms, as in an electride, count as an atom's unless the density has a maximum there."], "structure": {"cell": {"a": 4.883, "c": 4.275}, "sites": [["Y", "2e", 0, 0.5, 0.5], ["Sc", "1a", 0, 0, 0], ["Ag", "1c", 0.5, 0.5, 0], ["N", "1b", 0, 0, 0.5]], "relaxed_in": "r²SCAN", "starting_structure": "a calculated one from the Alexandria database"}, "values": {"mean_charges_e": {"Y": 1.59, "Sc": 1.39, "Ag": -2.5, "N": -2.06}, "mean_basin_volumes_Å3": {"Y": 16.8, "Sc": 13.5, "Ag": 39.3, "N": 15.5}}, "ground_state": {"method": "r²SCAN", "program": "our DFT code", "energy_above_hull_meV_per_atom": 74, "magnetic_order": "none"}, "run_times": {"this_property": ["Our DFT code, r²SCAN single point with Bader charges (5 atoms, 784 k-points): 11 s on 4 vCPUs (AMD EPYC)."]}}